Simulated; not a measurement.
{"formula": "Pu2(CN2)3", "space_group": "C2/m", "property": "magnetic ground state among collinear orders", "method": {"name": "r²SCAN", "program": "dft", "known_error": "On compounds of Ce, Yb and the actinides in our tests, it told rightly whether a magnet has a net moment or is an antiferromagnet in 29 of 41, and gave moments to 30 of 43 that have no magnetic order."}, "notes": ["The moments are spins alone, and a site's is that within a sphere whose radius is about 0.4 of its atom's shortest bond.", "The values with spin–orbit coupling rest on a further run, with no atom moved and the spins started along c. All the others leave it out.", "A partly filled 5f shell has several states in r²SCAN, and a calculation can end in one that is up to 0.1 eV per atom above the lowest, with another gap and another ranking of the magnetic orders.", "The moments on plutonium are the spins alone, without the orbital moment, which opposes the spin and is usually as large or larger. The real moments on plutonium, and their order, may be quite different, or they may vanish. With five 5f electrons plutonium's real moment is about 1 μB at most, and with six it is zero, so a larger spin here doesn't mean a larger real moment.", "r²SCAN puts the filled 5f levels of plutonium too high and the empty ones too low, so the real gap may be much wider than r²SCAN's.", "The ground state's two gaps alone don't show whether spin–orbit coupling has inverted the bands."], "caution": "Some of these results are doubtful; see the notes after them.", "values": {"magnetic_order": "antiferromagnetic", "kind_of_order_is_decided_in_this_method": false, "net_moment_μB_per_formula_unit": 0.0, "site_moments_μB": {"Pu": [4.47, -4.47]}, "with_spin_orbit": {"sizes_of_spin_moments_μB": {"Pu": 4.29}}, "without_it_on_the_same_k_points": {"sizes_of_spin_moments_μB": {"Pu": 4.47}}, "list_of_orders": [{"order": "the ground state's order (spins opposed in none of the Pu–Pu pairs at 3.96 Å and all at 4.08 Å)", "energy_meV_per_magnetic_atom": -0.5}, {"order": "parallel spins", "energy_meV_per_magnetic_atom": 0}, {"order": "spins opposed in all of the Pu–Pu pairs at 3.96 Å and half at 4.08 Å", "energy_meV_per_magnetic_atom": 1.0}, {"order": "spins opposed in 2/3 of the Pu–Pu pairs at 3.96 Å and half at 4.08 Å", "energy_meV_per_magnetic_atom": 1.6}]}, "structure": {"cell": {"a": 14.727, "b": 3.954, "c": 5.304, "beta": 96.78}, "sites": [["Pu", "4i", 0.1352, 0, 0.5759], ["C", "2a", 0, 0, 0], ["C", "4i", 0.3312, 0, 0.9059], ["N", "4i", 0.0112, 0, 0.2325], ["N", "4i", 0.3138, 0, 0.6714], ["N", "4i", 0.3449, 0, 0.1358]], "relaxed_in": "r²SCAN", "starting_structure": "a calculated one, made by putting other elements into a structure from the Materials Project or the Crystallography Open Database and relaxing it with the learned potential PET-OMat"}, "ground_state": {"method": "r²SCAN", "program": "dft", "energy_above_hull_meV_per_atom": 0}, "notes_on_the_results": {"notes": ["By their coarse meshes of k-points, the list's energies can be several meV off.", "The magnetic order is undecided, since the lowest states are too close to rank with confidence. One of them has a net moment of 10.0 μB per formula unit, and the values are for another. Spins are parallel out to 3.96 Å, and opposed in all of the Pu–Pu pairs at 4.08 Å and in none at 5.30 Å. The spins form (100) layers 3.4 to 4.0 Å apart, two up and two down.", "This is the lowest state found from 13 collinear starts. The list's distances and energies, per Pu, are from rougher runs with fewer k-points, on the structure relaxed from parallel spins. With the full k-points, and relaxed only where that promised a gain, this state lies 0.6 meV per Pu below parallel spins. The gap depends on the order: in r²SCAN and on the same k-points, another state, with a net moment of 10.0 μB per formula unit, has a gap that is 0.07 eV narrower. In the rougher runs, an opposed order at +1.0 meV per Pu has a gap in r²SCAN that is 0.35 eV wider than parallel spins'. The list leaves out further states, from +2.3 up."]}}